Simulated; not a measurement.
{"formula": "La2FeAl3", "space_group": "P6_3/mmc", "property": "Bader charges", "method": {"name": "r²SCAN, with Bader's analysis of the density", "program": "our DFT code", "known_error": "In our tests on over 100 crystals, our DFT code's and VASP's mean charges of an element differed by 0.01 e in the median, and by about 0.3 e at most, in perchlorates, where our DFT code's match a calculation with all the electrons."}, "notes": ["A Bader charge is not an oxidation state: in a salt it's usually smaller, and in an alloy it also counts how the atoms share the space.", "Our own script averages the atoms' charges, and gives any maximum of the density on a bond between two like atoms of a non-metal or metalloid to those atoms.", "Electrons between the atoms, as in an electride, count as an atom's unless the density has a maximum there.", "The remaining notes are on the crystal's structure and ground state.", "r²SCAN puts the magnetic metals Cr, Fe and Co too low in energy beside many of their compounds, so one that has been made can seem unstable, most of all where that element is among its competing phases.", "r²SCAN can give a metal moments that are too large, or that the real one lacks, and can choose the wrong order."], "caution": "The crystal's structure or ground state is in some doubt; see the notes after the results.", "structure": {"cell": {"a": 5.804, "c": 8.891}, "sites": [["La", "4f", "1/3", "2/3", 0.0625], ["Fe", "2a", 0, 0, 0], ["Al", "6h", 0.8402, 0.6804, 0.25]], "relaxed_in": "r²SCAN", "starting_structure": "a calculated one from the Alexandria database"}, "values": {"mean_charges_e": {"La": 1.09, "Fe": -0.85, "Al": -0.44}, "mean_basin_volumes_Å3": {"La": 23.3, "Fe": 20.8, "Al": 20.8}}, "ground_state": {"method": "r²SCAN", "program": "our DFT code", "energy_above_hull_meV_per_atom": 79, "magnetic_order": "antiferromagnetic"}, "notes_on_the_results": {"notes": ["The remaining notes are on the crystal's structure and ground state.", "A non-collinear magnetic order, of which none was calculated, is likely to be lower."]}, "run_times": {"this_property": ["Our DFT code, r²SCAN single point with Bader charges (24 atoms, 300 k-points, spin-polarised): 2.8 min on 16 vCPUs (AMD EPYC)."]}}